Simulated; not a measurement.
{"formula": "Si", "space_group": "Cmcm", "property": "refractive index and optical absorption", "method": {"name": "r²SCAN by independent particles, moved to HSE06's gap, without excitons, local fields, phonons or spin–orbit coupling", "program": "dft", "known_error": "In our tests on 54 crystals with direct gaps over 1.2 eV, it missed the refractive index measured below the gap by 3% on average, while Abbe numbers were about a quarter too high, and absorption near the edge was often only half the measured."}, "notes": ["The onsets share the error of HSE06's gap. In our tests on 150 semiconductors to which it gave 1 to 4 eV, HSE06 missed the measured gap by 0.3 eV on average, and was up to about 1 eV too narrow in ionic ones.", "The remaining notes are on the crystal's structure and ground state.", "A crystal with this formula and space group has been made, but this one began from another, predicted structure, and needn't have the same arrangement of atoms.", "The gap in r²SCAN is typically 20 to 30% too narrow, by our tests."], "caution": "Some of these results are doubtful; see the notes after them.", "structure": {"cell": {"a": 16.747, "b": 12.817, "c": 9.988}, "sites": [["Si", "4c", 0, 0.1446, 0.25], ["Si", "8e", 0.399, 0, 0], ["Si", "8f", 0, 0.2486, 0.0603], ["Si", "8f", 0, 0.4214, 0.1312], ["Si", "8g", 0.0708, 0.8722, 0.25], ["Si", "8g", 0.1158, 0.045, 0.25], ["Si", "16h", 0.1191, 0.2126, 0.5594], ["Si", "16h", 0.1761, 0.3755, 0.6267], ["Si", "16h", 0.1923, 0.0817, 0.0591]], "relaxed_in": "r²SCAN", "starting_structure": "a calculated one from the Alexandria database"}, "values": {"refractive_index_at_long_wavelengths": 3.09, "electronic_permittivity": 9.55, "refractive_index_at_589_nm": 3.53, "refractive_index_at_589_nm_by_polarisation": {"along a": 3.5, "along b": 3.55, "along c": 3.54}, "birefringence_at_long_wavelengths": 0.023, "birefringence_at_589_nm": 0.051, "abbe_number": null, "onset_of_direct_absorption_at_1_per_μm_eV": 2.22, "onset_above_band_gap_eV": 0.37, "onset_of_direct_absorption_at_10_per_μm_eV": 2.85, "direct_absorption_at_589_nm_per_μm": 0.33, "efficiency_of_an_ideal_solar_cell_0.5_μm_thick_by_direct_absorption_percent": 15.7}, "measured": ["Measured on Si (Fd-3m): electronic permittivity 11.85.", "Measured on Si (diamond, Fd-3m): electronic permittivity 11.7 (300 K).", "Measured on Si (Fd-3m): electronic permittivity 12.", "Measured on Si (Fd-3m): refractive index 3.4 (rounded).", "Measured on Si (Fd-3m): refractive index 3.5 (at 1300 nm).", "Measured on Si (Fd-3m): refractive index 3.48 (at 1550 nm).", "Measured on Si (Fd-3m): refractive index 3.49 (at 1350 nm).", "Measured on Si (diamond cubic, Fd-3m): refractive index 3.375 (at 10000 nm, 20 K).", "Measured on Si (Fd-3m): refractive index 3.4 (infrared).", "Measured on Si (diamond, Fd-3m): refractive index 3.4975 (at 1350 nm).", "Measured on Si (Fd-3m): refractive index 3.42 (mid-infrared)."], "ground_state": {"method": "r²SCAN", "program": "dft", "energy_above_hull_meV_per_atom": 130, "magnetic_order": "none"}, "notes_on_the_results": {"notes": ["Every transition is moved up by 0.46 eV, which makes the least direct gap 1.87 eV, as in HSE06. The band gap in HSE06 is 1.85 eV, and without phonons nothing is absorbed between the two.", "The transition across r²SCAN's least direct gap, at Γ, is forbidden or nearly so: its Kane energy 2|p|²/m is under 0.01 eV. The first transition at that point whose mean Kane energy is 1 eV or more lies 1.30 eV higher.", "Direct absorption that is under 1 per μm, but can still matter in a thick piece, begins at the least direct gap of 1.87 eV.", "The polarisations' onsets lie close together: their spread, from where one reaches 1 per μm to where all do, is 0.04 eV.", "Up to 9 eV, the mean ε₂, smoothed by 0.1 eV, has a peak of 26 at 4.9 eV.", "Light of 589 nm lies above the direct gap, so the index there is the real part of a complex one, which we haven't tested and which can change fast with the wavelength. The mean index rises by 0.4133 from 656 to 486 nm, for an Abbe number of 6.1, which doesn't count, since the crystal absorbs at or near those wavelengths.", "Sunlight (AM1.5G) offers 18.2 mA/cm² above the band gap of 1.85 eV, of which a film 500 nm thick on a mirror, with no reflection at its front, absorbs 11.1. With only the radiative loss of a perfect absorber with that gap, a film's efficiency would be 15.7%.", "The remaining notes are on the crystal's structure and ground state.", "Another structure of this formula, a measured one (COD 4104917) in space group Fd-3m, lies 130 meV per atom below the crystal."]}, "run_times": {"this_property": ["HSE06 single point with band energies (46 atoms, 4 k-points, bands at 6 k-points): 32 s on 32 vCPUs (AMD EPYC).", "r²SCAN single point with independent-particle optics (46 atoms, 3×3×3 k-mesh, 289 bands, k·p interpolation between the k-points): 44 s on 16 vCPUs (AMD EPYC).", "r²SCAN single point with independent-particle optics (46 atoms, 3×3×3 k-mesh, 1 k-point for the optics, 66 empty bands): 20 s on 16 vCPUs (AMD EPYC).", "Together these used 34 vCPU-minutes."]}}